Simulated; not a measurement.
{"material": "amorphous SiO₂/largely crystalline HfO₂ with an oxide layer of 50% Gd and 50% La, at 10.9×10¹⁴ cations/cm²", "family": "thinner and thicker dipole layers between amorphous silica and largely crystalline hafnia", "design": {"dopant": "Gd", "codopant": "La", "share": 50, "cations": 12}, "added_cations_1e14_per_cm2": {"Gd": 5.44, "La": 5.44}, "method": "Learned potentials made this structure. NEP89 quenched the two films, and PET-MAD relaxed them, and then, with every mass set to 25 u, melted the middle of the stack at 5000 K, held it at 3200 K for 4.5 ps, cooled it to 1400 K in 9 ps and then to 100 K, and relaxed it. r²SCAN in VASP at 420 eV (PAW, Γ point, dipole correction) then relaxed it for up to 12 steps, towards 0.12 eV/Å. Atoms tagged 0 stayed where the potentials put them, and those tagged 2 moved as one body. A threshold shift is the vacuum step of a blank, which is the same stack with a layer of HfO₂, less this stack's. The learned potential is poor for open 4f shells, so it melted Y in place of Gd, and only the DFT relaxation tells the two apart. There Gd is trivalent, with its 4f electrons held in the core, so their levels are left out of the gap. Our DFT code has no PAW file of Eu, Gd or Yb with 4f in the core, so VASP calculated these cells. The undoped ones are our DFT code's. The blank's layer has as many cations as this one. What HSE06 adds to the blank is taken from a blank with eight. No cell was tested for whether bonds still join the silica to the hafnia.", "check_against_measurements": "At this dose the method failed its check. With La, Al and Y, mean shifts from the blank were 0.37 V off, where predicting no shift gives 0.29, though the three came out in the measured order. From the stack with no layer, which wasn't the check's zero, they were 0.20 V off. The measured values were interpolated or scaled from other doses, and the other elements and quantities are unchecked at this one. Measured with Gd alone, in other stacks: about −0.35 V from a cap of unknown dose, though +0.11 V without the gate's silicon overlayer (Caraveo-Frescas et al., Applied Physics Letters, 2012). Measured with La alone, in other stacks: −55 mV for each 10¹⁴/cm² (Suarez-Segovia et al., IEEE Electron Device Letters), and −0.35 V from a cap of unknown dose (Sato et al., VLSI Symposium 2008).", "limits": "There is no silicon channel, gate metal or fixed charge, and the layer was put at the interface by hand. The potentials have no explicit long-range electrostatics. PET-MAD's energies favour large dipoles more than r²SCAN's do, so it probably exaggerates differences between layers. The slab's free faces can set its gap. The melt's height is fixed by an assumed volume for each oxide, which the added thickness mostly repeats.", "note": "This is one small glass. Its step scatters from glass to glass by 0.6 to 1.2 V, depending on the layer, so only the mean of many is a prediction. A state's shares are of its weight inside VASP's PAW spheres, and another division would give other shares.", "zero_of_the_shifts": "The blank only adds HfO₂ to HfO₂, which should shift nothing, yet its vacuum step lies 0.41 ± 0.05 V from that of the stack with no layer, for an unknown cause. So the zero of these shifts is unsure by about that much, and those from the blank were mostly more negative than the measured ones.", "threshold_shift_of_all_cells_V": {"mean": -0.717, "standard_error": 0.077, "cells": 127, "mean_from_the_stack_with_no_layer": -0.307}, "r2SCAN": {"vacuum_step_hafnia_less_silica_eV": 1.098, "slab_gap_eV": 3.161, "highest_filled_state_shares": {"O": 0.95, "Si": 0.0, "Hf": 0.05, "La": 0.0, "Gd": 0.0}, "lowest_empty_state_shares": {"O": 0.17, "Si": 0.08, "Hf": 0.0, "La": 0.75, "Gd": 0.01}, "threshold_shift_V": -2.451, "largest_force_left_eV_per_angstrom": 0.271, "dopants": {"Gd": {"effective_coordination_number": 5.41, "oxygen_bond_angstrom": 2.291, "share_of_its_oxygens_on_Si": 0.37, "share_of_its_oxygens_on_Hf": 0.53}, "La": {"effective_coordination_number": 4.8, "oxygen_bond_angstrom": 2.388, "share_of_its_oxygens_on_Si": 0.65, "share_of_its_oxygens_on_Hf": 0.22}}, "Si_O_Si_bridges": 40, "oxygens_on_one_Si": 16, "O_O_bonds": 0}, "structure_from_the_learned_potentials": {"cell_angstrom": [10.5, 10.5, 31.0], "elements": "O O O O Si Si O Si Si Si Si O O Si O O O O Si O O O Si O O O Si Si O Si Si Si Si O O O O Si O O O Si O Si O O O O Si O O O O O O Si Si O Si O O O O O Si O O O O Si O O Hf O O O O O O O O O O O O O O Hf O Hf O Hf O O Hf O O O O O Hf Hf O Hf O O O O O Hf O Hf Hf Hf O Hf O Hf O Hf O O O O O O Hf Hf Hf O Hf O O O Hf Hf Hf O O O O Hf Hf O O O O O La O O O O Gd O Gd Gd O O La La O O O O La La Gd O La O Gd Gd O", "tags": "111001101011111101001001001001000101011101111011100000110100111010100101112111121122211222112212121121212222222112221212121211122212112121121112111111111111111111111111111111", "positions_angstrom": [[1.539, 3.41, 10.772], [9.183, 4.138, 16.132], [5.73, 0.202, 16.133], [1.158, 9.436, 7.362], [10.282, 9.322, 8.168], [7.237, 7.14, 12.047], [10.213, 0.53, 14.497], [3.871, 9.848, 6.676], [10.093, 6.271, 11.968], [7.702, 5.45, 6.627], [3.563, 0.291, 9.535], [3.948, 7.376, 10.816], [0.816, 5.996, 10.906], [7.386, 10.193, 11.767], [4.393, 8.694, 13.157], [0.103, 7.05, 13.253], [6.388, 6.367, 6.428], [10.198, 1.513, 10.306], [8.786, 3.986, 9.02], [4.925, 8.612, 6.506], [10.283, 4.491, 9.13], [4.45, 1.598, 8.997], [5.206, 7.167, 7.189], [7.771, 0.326, 10.255], [5.641, 7.363, 8.754], [8.546, 9.056, 5.588], [3.622, 8.734, 11.736], [4.771, 2.083, 7.484], [7.656, 3.997, 5.893], [1.14, 4.75, 9.92], [1.164, 9.407, 5.75], [3.706, 4.853, 8.084], [9.131, 0.048, 5.991], [4.684, 5.032, 9.429], [3.899, 6.18, 7.148], [8.198, 3.599, 10.492], [9.299, 10.493, 7.62], [10.482, 1.847, 13.605], [2.257, 10.068, 15.093], [3.472, 8.05, 16.218], [9.624, 7.906, 7.707], [9.386, 0.134, 10.515], [2.068, 8.974, 11.988], [8.509, 3.659, 12.154], [4.209, 10.043, 10.807], [0.422, 7.996, 5.342], [2.19, 0.976, 10.007], [6.264, 6.189, 11.103], [5.111, 6.542, 10.047], [3.931, 3.467, 7.252], [6.352, 2.299, 7.352], [4.395, 0.877, 6.441], [0.125, 0.099, 5.284], [2.744, 9.601, 5.491], [6.844, 8.69, 11.678], [1.176, 1.836, 10.908], [9.46, 7.758, 6.072], [9.088, 10.071, 12.066], [7.792, 2.586, 6.698], [8.871, 6.288, 5.851], [7.032, 3.776, 12.731], [0.632, 2.928, 14.572], [9.614, 4.791, 12.514], [8.246, 1.367, 5.709], [3.709, 3.562, 14.577], [8.867, 2.793, 7.91], [8.737, 6.936, 11.386], [2.251, 5.004, 8.783], [7.91, 5.144, 8.233], [2.057, 8.84, 16.228], [3.472, 9.816, 8.264], [10.244, 9.473, 9.766], [1.917, 2.472, 20.353], [0.603, 6.083, 21.822], [1.527, 9.507, 25.713], [5.778, 2.474, 21.714], [0.84, 4.351, 20.024], [8.21, 5.88, 18.34], [8.65, 7.834, 20.071], [6.769, 6.009, 25.716], [6.07, 7.649, 19.83], [3.258, 5.977, 21.867], [1.841, 7.756, 23.896], [9.584, 9.512, 25.663], [9.581, 6.016, 25.67], [7.538, 9.683, 18.219], [0.539, 2.544, 21.878], [5.622, 0.759, 25.284], [4.372, 4.266, 23.703], [8.214, 6.012, 24.194], [5.777, 9.537, 21.599], [7.335, 9.511, 20.242], [4.371, 0.759, 23.698], [7.097, 4.261, 23.9], [7.344, 5.997, 20.296], [7.096, 0.76, 23.9], [8.496, 9.447, 22.069], [4.327, 6.019, 25.661], [5.786, 6.034, 21.774], [8.715, 4.177, 20.188], [5.626, 4.26, 25.288], [4.561, 0.762, 21.517], [7.096, 7.761, 23.902], [4.713, 4.249, 21.549], [1.845, 0.759, 23.896], [9.624, 0.76, 23.71], [9.583, 2.51, 25.665], [6.77, 9.511, 25.716], [1.842, 4.263, 23.89], [2.959, 9.508, 24.18], [4.328, 9.512, 25.653], [9.91, 0.75, 21.617], [4.674, 7.794, 21.568], [0.379, 0.758, 25.291], [9.623, 4.263, 23.711], [5.621, 7.76, 25.288], [3.289, 9.542, 22.022], [0.38, 4.259, 25.291], [0.511, 9.49, 21.7], [0.377, 7.758, 25.294], [8.441, 0.761, 20.289], [1.526, 6.005, 25.714], [3.274, 0.917, 19.98], [1.526, 2.512, 25.707], [0.631, 0.922, 19.939], [3.229, 2.478, 22.062], [7.356, 2.551, 20.381], [2.962, 6.01, 24.183], [8.212, 9.511, 24.192], [4.329, 2.511, 25.652], [10.032, 4.336, 21.705], [6.77, 2.51, 25.712], [0.746, 8.068, 15.635], [0.727, 7.569, 19.73], [8.214, 2.51, 24.19], [9.975, 7.776, 21.629], [2.961, 2.512, 24.178], [6.178, 4.321, 19.958], [8.497, 2.543, 22.096], [9.624, 7.757, 23.71], [8.517, 6.021, 22.01], [2.12, 6.025, 20.129], [6.569, 0.968, 17.787], [4.371, 7.759, 23.7], [1.123, 1.36, 12.457], [3.176, 2.46, 15.684], [6.966, 6.805, 13.567], [3.409, 3.984, 20.013], [0.418, 5.346, 15.123], [0.344, 5.856, 17.406], [7.968, 2.431, 18.2], [3.405, 7.842, 19.979], [9.193, 2.312, 12.719], [4.604, 7.445, 18.057], [5.766, 6.411, 16.602], [3.589, 3.744, 17.772], [9.856, 4.099, 18.245], [6.411, 0.704, 12.533], [4.091, 2.658, 13.223], [5.563, 2.71, 11.535], [1.157, 1.346, 16.42], [3.186, 5.852, 18.306], [5.1, 4.216, 15.115], [1.696, 9.595, 17.627], [5.991, 0.815, 19.727], [4.499, 0.33, 14.422], [4.806, 6.613, 14.584], [1.944, 9.601, 20.033], [1.609, 2.795, 18.108], [6.958, 4.366, 16.684], [2.764, 4.887, 14.445], [9.694, 7.509, 18.084], [0.623, 9.194, 13.567], [5.427, 2.697, 17.567]]}, "structure_after_r2SCAN": {"cell_angstrom": [10.5, 10.5, 31.0], "elements": "O O O O Si Si O Si Si Si Si O O Si O O O O Si O O O Si O O O Si Si O Si Si Si Si O O O O Si O O O Si O Si O O O O Si O O O O O O Si Si O Si O O O O O Si O O O O Si O O Hf O O O O O O O O O O O O O O Hf O Hf O Hf O O Hf O O O O O Hf Hf O Hf O O O O O Hf O Hf Hf Hf O Hf O Hf O Hf O O O O O O Hf Hf Hf O Hf O O O Hf Hf Hf O O O O Hf Hf O O O O O La O O O O Gd O Gd Gd O O La La O O O O La La Gd O La O Gd Gd O", "tags": "111001101011111101001001001001000101011101111011100000110100111010100101112111121122211222112212121121212222222112221212121211122212112121121112111111111111111111111111111111", "positions_angstrom": [[1.561, 3.417, 10.768], [9.581, 4.325, 15.928], [6.129, 0.156, 16.204], [1.158, 9.436, 7.362], [10.282, 9.322, 8.168], [7.395, 7.169, 11.846], [10.369, 0.657, 14.57], [3.871, 9.848, 6.676], [10.182, 6.375, 11.871], [7.702, 5.45, 6.627], [3.602, 0.274, 9.547], [4.055, 7.328, 10.862], [0.927, 6.046, 10.857], [7.445, 10.177, 11.674], [4.605, 8.731, 13.096], [0.162, 7.188, 13.14], [6.388, 6.367, 6.428], [10.256, 1.552, 10.266], [8.786, 3.986, 9.02], [4.925, 8.612, 6.506], [10.281, 4.505, 9.142], [4.45, 1.598, 8.997], [5.206, 7.167, 7.189], [7.828, 0.388, 10.19], [5.641, 7.363, 8.754], [8.546, 9.056, 5.588], [3.775, 8.742, 11.721], [4.771, 2.083, 7.484], [7.656, 3.997, 5.893], [1.153, 4.754, 9.922], [1.164, 9.407, 5.75], [3.706, 4.853, 8.084], [9.131, 0.048, 5.991], [4.718, 5.016, 9.399], [3.899, 6.18, 7.148], [8.241, 3.574, 10.496], [9.299, 10.493, 7.62], [10.668, 1.936, 13.643], [2.539, 10.244, 14.916], [3.937, 8.321, 15.992], [9.624, 7.906, 7.707], [9.436, 0.187, 10.481], [2.224, 9.006, 11.93], [8.625, 3.712, 12.169], [4.349, 10.017, 10.744], [0.422, 7.996, 5.342], [2.237, 0.957, 10.017], [6.412, 6.144, 10.991], [5.173, 6.506, 10.041], [3.931, 3.467, 7.252], [6.352, 2.299, 7.352], [4.395, 0.877, 6.441], [0.125, 0.099, 5.284], [2.744, 9.601, 5.491], [6.928, 8.685, 11.428], [1.23, 1.838, 10.902], [9.46, 7.758, 6.072], [9.126, 10.113, 12.019], [7.792, 2.586, 6.698], [8.871, 6.288, 5.851], [7.147, 3.788, 12.736], [0.985, 3.008, 14.472], [9.689, 4.898, 12.405], [8.246, 1.367, 5.709], [4.039, 3.61, 14.463], [8.867, 2.793, 7.91], [8.876, 7.001, 11.154], [2.251, 5.004, 8.783], [7.91, 5.144, 8.233], [2.466, 8.997, 16.027], [3.472, 9.816, 8.264], [10.289, 9.507, 9.754], [2.6, 2.706, 20.168], [1.319, 6.302, 21.639], [2.266, 9.738, 25.486], [6.467, 2.693, 21.475], [1.513, 4.583, 19.83], [8.811, 6.108, 18.135], [9.317, 8.04, 19.879], [7.509, 6.24, 25.488], [6.744, 7.893, 19.631], [3.981, 6.177, 21.675], [2.581, 7.988, 23.669], [10.324, 9.743, 25.436], [10.321, 6.247, 25.443], [8.312, 9.915, 18.037], [1.239, 2.773, 21.671], [6.362, 0.99, 25.057], [5.111, 4.497, 23.476], [8.953, 6.244, 23.966], [6.48, 9.759, 21.403], [8.044, 9.72, 20.073], [5.111, 0.99, 23.471], [7.837, 4.492, 23.673], [8.018, 6.228, 20.105], [7.836, 0.992, 23.672], [9.201, 9.668, 21.846], [5.067, 6.25, 25.434], [6.491, 6.252, 21.551], [9.368, 4.414, 20.008], [6.365, 4.492, 25.06], [5.255, 0.978, 21.311], [7.835, 7.992, 23.675], [5.395, 4.469, 21.323], [2.584, 0.99, 23.668], [10.363, 0.992, 23.482], [10.323, 2.742, 25.437], [7.51, 9.742, 25.488], [2.582, 4.494, 23.663], [3.699, 9.74, 23.952], [5.068, 9.743, 25.426], [10.599, 0.988, 21.407], [5.386, 8.018, 21.371], [1.119, 0.99, 25.063], [10.362, 4.494, 23.483], [6.361, 7.991, 25.061], [4.003, 9.78, 21.801], [1.119, 4.491, 25.064], [1.181, 9.713, 21.482], [1.116, 7.989, 25.067], [9.105, 0.992, 20.112], [2.265, 6.237, 25.487], [3.955, 1.156, 19.777], [2.266, 2.744, 25.48], [1.298, 1.171, 19.717], [3.941, 2.719, 21.835], [8.042, 2.779, 20.189], [3.702, 6.242, 23.955], [8.951, 9.742, 23.965], [5.068, 2.742, 25.425], [10.732, 4.566, 21.498], [7.51, 2.741, 25.484], [1.168, 8.17, 15.474], [1.389, 7.731, 19.534], [8.953, 2.741, 23.963], [10.672, 7.972, 21.42], [3.7, 2.743, 23.95], [6.846, 4.546, 19.722], [9.213, 2.778, 21.875], [10.364, 7.989, 23.482], [9.238, 6.254, 21.794], [2.814, 6.236, 19.968], [7.187, 1.117, 17.642], [5.111, 7.99, 23.473], [1.182, 1.307, 12.427], [3.58, 2.455, 15.542], [7.226, 6.896, 13.384], [4.067, 4.226, 19.794], [0.78, 5.467, 14.913], [0.911, 6.018, 17.111], [8.574, 2.629, 18.047], [4.077, 8.028, 19.826], [9.381, 2.418, 12.753], [5.215, 7.786, 17.848], [6.234, 6.581, 16.398], [4.172, 3.98, 17.507], [10.461, 4.298, 18.057], [6.508, 0.665, 12.497], [4.37, 2.745, 13.09], [5.768, 2.686, 11.427], [1.536, 1.478, 16.426], [3.818, 6.118, 18.106], [5.367, 4.302, 15.125], [2.076, 9.706, 17.442], [6.658, 0.975, 19.54], [4.869, 0.336, 14.506], [5.12, 6.648, 14.48], [2.613, 9.804, 19.848], [2.188, 3.027, 17.91], [7.448, 4.554, 16.646], [3.097, 4.934, 14.308], [10.351, 7.779, 17.859], [0.78, 9.33, 13.515], [6.015, 2.782, 17.372]]}, "run_times": ["melt and quench of 2 cells with the learned potential PET-MAD, 64 runs (174 atoms): 2,532 to 4,941 s each on 4 vCPUs (AMD EPYC, Intel Xeon).", "r²SCAN relaxation in VASP, 127 runs (174 atoms): 2,236 to 8,205 s each on 16 vCPUs (AMD EPYC, Intel Xeon).", "HSE06 single point in VASP, 4 runs (174 atoms): 1,864 to 2,504 s each on 16 vCPUs (AMD EPYC, Intel Xeon)."]}